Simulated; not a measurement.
{"formula": "Cs2La2PaSe6", "space_group": "C2/m", "property": "orbital make-up of the electronic states", "method": {"name": "r²SCAN+rVV10, with Löwdin's projections of the states", "program": "our DFT code", "known_error": "In our tests on 61 crystals, our DFT code and VASP agreed within 0.05 eV on a centre and 1 point on a share nine times in ten, but another choice of orbitals often changes a share by 10 to 60% of itself, and typically moves a centre by 0.1 eV, or by 0.3 for an early metal's d and 0.7 for a metal's p."}, "notes": ["Our DFT code projects the states on free atoms' orbitals, made orthogonal by Löwdin's method, and our own script averages over energy, so counts and shares are approximate.", "A shell's centre is the mean energy of the middle 80% of its filled states, over all its element's atoms, and its marks are the means around their 10% and 90% points. Its count includes its share of the bonds, so a formally empty shell has one too.", "Energies are from the valence-band top, and states are counted down to −12 eV, or −17 for Cs 5p, La 5d, Pa 6d and Se 4p. A shell may have gaps between its marks, so its centre is a mean and needn't be a level. Weight in a distant band can pull a mark far out, and the centre too.", "In reality the 5f states of Pa are much changed by spin–orbit coupling and by correlation, which are left out, so their figures are only a rough guide.", "The shares of the highest filled and the lowest empty state are means over any states that are degenerate with them. Those within 0.3 eV can differ, since a flatter band nearby can outweigh that state.", "The rest of the states lies in shells that aren't named, such as most elements' outer s, or in no orbital, as between the atoms. Most metals' empty p shells aren't projected on, so their neighbours' counts and shares take in part of that weight.", "The empty d shell of Cs isn't projected on, so the other atoms' shares take in part of that weight.", "The d shells of La and Pa are wide enough to take in part of the neighbours' states, so their weight in the filled states can be too high.", "The f shell of La is empty in the free atom, so its count is mixed in from other states, and its weight in the filled states depends much on the projection.", "r²SCAN puts the empty f levels of La too low, so their share of the lowest empty states can be too high.", "These states are calculated without spin–orbit coupling, which would split Cs 5p and Se 4p.", "The remaining notes are on the crystal's structure and ground state.", "Few compounds of Pa have been made, so a missing competing phase is likelier than usual.", "A partly filled 5f shell has several states in r²SCAN, and a calculation can end in one that is up to 0.1 eV per atom above the lowest, with another gap and another ranking of the magnetic orders.", "r²SCAN puts the filled 5f levels of protactinium too high and the empty ones too low, so the real gap may be much wider than r²SCAN's.", "With spin–orbit coupling a gap in r²SCAN+rVV10 is usually too narrow, so it needn't be nearer the real one than the gap without.", "r²SCAN+rVV10 can choose the wrong magnetic order, or give one to a crystal that really has none."], "caution": "The crystal's structure or ground state is in some doubt; see the notes after the results.", "values": {"filled_shells": {"Cs 5p": {"electrons_per_atom": 6.0, "centre_eV": -9.5, "lower_mark_eV": -9.7, "upper_mark_eV": -9.4}, "La 5d": {"electrons_per_atom": 1.7, "centre_eV": null, "lower_mark_eV": null, "upper_mark_eV": -2.5}, "La 4f": {"electrons_per_atom": 0.2, "centre_eV": -2.33, "lower_mark_eV": -3.3, "upper_mark_eV": -1.9}, "Pa 6d": {"electrons_per_atom": 2.4, "centre_eV": null, "lower_mark_eV": null, "upper_mark_eV": -2.8}, "Pa 5f": {"electrons_per_atom": 1.8, "centre_eV": -1.01, "lower_mark_eV": -2.7, "upper_mark_eV": 0.0}, "Se 4p": {"electrons_per_atom": 4.7, "centre_eV": -2.87, "lower_mark_eV": -3.8, "upper_mark_eV": -2.1}}, "shares_within_0.3_eV_of_the_valence_band_top_percent": {"Pa 5f": 97, "La 5d": 2, "Se 4p": 1, "the rest": 1}, "shares_within_0.3_eV_of_the_conduction_band_bottom_percent": {"Pa 5f": 52, "La 5d": 26, "Se 4p": 6, "Pa 6d": 5, "La 4f": 4, "the rest": 7}, "shares_of_the_highest_filled_state_percent": {"Pa 5f": 99}, "shares_of_the_lowest_empty_state_percent": {"Pa 5f": 67, "La 5d": 24, "Se 4p": 2, "La 4f": 2, "the rest": 5}, "other_spins_edge_below_the_valence_band_top_eV": 1.82, "other_spins_edge_above_the_conduction_band_bottom_eV": 0.08, "top_and_bottom_have_opposite_spins": false}, "structure": {"cell": {"a": 7.567, "b": 13.028, "c": 8.811, "beta": 106.94}, "sites": [["Cs", "4g", 0, 0.1705, 0], ["La", "4h", 0, 0.3339, 0.5], ["Pa", "2c", 0, 0, 0.5], ["Se", "4i", 0.2537, 0, 0.3126], ["Se", "8j", 0.2231, 0.1601, 0.6873]], "relaxed_in": "r²SCAN+rVV10", "starting_structure": "a calculated one from the Alexandria database"}, "ground_state": {"method": "r²SCAN+rVV10", "program": "our DFT code", "energy_above_hull_meV_per_atom": 23, "magnetic_order": "ferromagnetic", "kind_of_order_is_decided_in_this_method": false}, "notes_on_the_results": {"notes": ["Part of La 5d lies far down, among the s bands, which pull its lower mark down to −11.5 eV, and can pull its centre too, which comes out at −3.86 eV, so neither is given as a value.", "Part of Pa 6d lies far down, among the s bands, which pull its lower mark down to −13.0 eV, and can pull its centre too, which comes out at −4.55 eV, so neither is given as a value.", "The highest energy at which Cs 5p holds most of the states is −9.29 eV, and the next band begins 4.95 eV above that.", "The remaining notes are on the crystal's structure and ground state.", "The ground state's moments on protactinium are the spins alone, without the orbital moments that spin–orbit coupling brings. The real moments on protactinium, and their order, may be quite different, or they may vanish.", "The magnetic order is undecided, since the lowest states are too close to rank with confidence. The spins lie 7.5 Å or more apart and hardly couple, so they would be paramagnetic at all but the lowest temperatures."]}, "run_times": {"this_property": ["Our DFT code, r²SCAN+rVV10 single point with density of states (11 atoms, 100 k-points, 567-point k-mesh for the density of states, spin-polarised): 2.9 min on 16 vCPUs (Intel Xeon)."]}}